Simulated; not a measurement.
{"formula": "Ba2SnO4", "space_group": "I4/mmm", "property": "band gap", "method": {"name": "HSE06, without phonons or spin–orbit coupling, but for the values that name the coupling", "program": "dft"}, "notes": ["HSE06's band edges were sought on its k-mesh, at points where the ground state's bands lie at or near their edges, and where its own levels pointed to a narrower gap. So a place that symmetry doesn't fix is usually taken from those bands, and is only rough.", "The change that spin–orbit coupling makes to the gap is from HSE06 made self-consistent with it.", "Coordinates of k are in the reciprocal axes of the conventional cell."], "structure": {"cell": {"a": 4.159, "c": 13.311}, "sites": [["Ba", "4e", 0, 0, 0.3538], ["Sn", "2a", 0, 0, 0], ["O", "4c", 0, 0.5, 0], ["O", "4e", 0, 0, 0.1552]], "relaxed_in": "r²SCAN", "starting_structure": "a measured one from the Crystallography Open Database"}, "values": {"band_gap_eV": 4.37, "gap_type": "indirect", "valence_top_at": "near k = (0.32, 0, 0)", "conduction_bottom_at": "Γ", "least_direct_gap_eV": 4.72, "least_direct_gap_at": "Γ", "band_gap_with_spin_orbit_eV": 4.37, "least_direct_gap_with_spin_orbit_eV": 4.69}, "ground_state": {"method": "r²SCAN", "program": "dft", "energy_above_hull_meV_per_atom": 0, "band_gap_eV": 3.45, "band_gap_with_spin_orbit_eV": 3.45, "magnetic_order": "none"}, "notes_on_the_results": {"on_the_method": {"known_error": "In our tests on crystals other than halides to which it gave 4 to 6 eV, HSE06 missed 14 measured band gaps by 0.4 eV on average, nearly always too narrow, and 28 edges of absorption by as much, either way."}}, "run_times": {"this_property": ["HSE06 single point with band energies, 2 runs (7 atoms): 15 s (32 k-points, bands at 1 k-point) and 52 s (75 k-points, bands at 4 k-points) on 16 vCPUs.", "HSE06+SOC single point with band energies (7 atoms, 32 k-points, bands at 1 k-point): 48 s on 16 vCPUs (Intel Xeon).", "Together these used 31 vCPU-minutes."]}}